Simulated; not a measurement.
{"title": "A matched pair for the selective deposition of Mo: Mo(CO)₆, with Si(nBu)(OH)₃ as the inhibitor, on W(110) and on Si₃N₄", "precursor": "Mo(CO)₆ [hexacarbonylmolybdenum]", "inhibitor": "Si(nBu)(OH)₃ [butyltrihydroxysilane]", "co-reactant": "H₂ [hydrogen]", "series": ["Selective deposition: each precursor, after Si(nBu)(OH)₃ [butyltrihydroxysilane], on two surfaces. The first is bare W(110), and the second is amorphous Si₃N₄ with 4.3 NH₂ and 4.3 NH per nm²", "Selective deposition: Mo(CO)₆ [hexacarbonylmolybdenum], after each inhibitor, on two surfaces. The first is bare W(110), and the second is amorphous Si₃N₄ with 4.3 NH₂ and 4.3 NH per nm²"], "method": "Plane-wave PAW DFT, on periodic slabs. Learned potentials quenched any glass and proposed the poses and paths, and r²SCAN+rVV10 refined the lowest, so it gives the structures, bond lengths and charges. The other functionals' energies are single points on those structures, with hybrids only where the slab has a gap. A lower pose or path may exist, and only a few sorts of first reaction were searched. On a layer those were up to three sorts at what is left of the surface, and one attack on the inhibitor.", "known_errors": "Such calculations failed our test of whether they predict a measured selectivity. A kinetic rule, which we fixed beforehand, turned their energies into a call of growth on one surface, on the other, or with no selectivity. It was right for 22 of 50 published cases (44%), where always saying “no selectivity” is right for 25. Of the 25 selective cases it got 6 and had 3 backwards, and it called 9 of the other 25 selective. Where all the functionals agreed it was right for 19 of 38. On 24 further cases it got 11, as does that same guess. This tests the slabs, the energies and that rule together, and says nothing of any one energy's accuracy. The simpler comparisons of rates that are given here weren't tested themselves, and neither they nor the methods' agreement should be read as a forecast of whether or where a film grows. Each surface is one small, ideal patch, which is taken to stay as it is. A rate is that of the most reactive site that was found, however scarce, so a face with few such sites can seem as reactive as one with many. Steps, grain boundaries, dirt, later reactions, the precursor's decomposition in the gas and the growth of nuclei are left out, so a ratio of first steps' rates isn't a film's selectivity. This method's transition states missed our check against measurements: r²SCAN+rVV10 put 18 of 19, mostly of small molecules on silicon and metals, lower against the gas than experiments do, and was off by 0.38 eV on average (76% of their mean size, or 3.7 decades in a rate at 250 °C), and rev-vdW-DF2 by 0.30 eV (59%). A second check judged r²SCAN+rVV10's mean errors by pass marks that we fixed beforehand. Its measurements are mostly of small molecules, and its desorptions mostly of weakly bound ones, near 200 K. The 55 free-energy barriers to desorption from metals were 22% off, mostly too high, which passes, but is no better than guessing one value for all (rev-vdW-DF2 was 30% off, mostly too low, and misses). Without Au and Ag r²SCAN+rVV10's error is 32%, which would miss. The 31 on bare oxides and graphite were 18% off, which passes (rev-vdW-DF2 was 29% off, and misses). The 20 prefactors of desorption were 1.5 decades off, mostly too high, which only just passes, but is no better than guessing one value for all. The 16 free-energy barriers to a first reaction on metals were 26% off, mostly too low, which misses (rev-vdW-DF2 was 26% off, mostly too low, and misses). The 14 free-energy barriers to a layer's decomposition on metals were 51% off, mostly too high, which misses, and is no better than guessing one value for all (rev-vdW-DF2 was 50% off, and misses). The worst was four times too high, in a perfect layer that left its fragments no free site, and 3 more layers gave no value. The 10 chances that a precursor reacts at a collision were 4.2 decades off, too high in 8, which misses, and is no better than guessing one value for all (rev-vdW-DF2 was 4.0 decades off, too high in 8, and misses). About half of those references are our estimates from the dose that saturates a face, whereas the calculation is for its best site. The 12 chances that H₂ or CH₄ reacts at a collision with a metal were 1.6 decades off, too high in 12, which passes (rev-vdW-DF2 was 1.0 decades off, too high in 10, and passes). The 43 full layers' densities were 27% off, which misses. On metals the outcome was right for 42 of 43 molecules that react on heating, and 18 of 27 that leave whole, which misses. Another 5 of its slowest cases hadn't ended. No rate was checked for a precursor of Mo, Ru or Hf, on a native oxide, or for any precursor on a layer. The Si₃N₄ slab isn't in its lowest form. The values here count from the slab as it was prepared, unless they say otherwise.", "definitions": "Energies are electronic ones, in eV, with no zero-point term. A binding energy, a top and a reaction energy count from the surface and the molecule apart, and are negative where they lie lower. A reaction's top is its highest saddle, or what stands in for one, and its products may lie higher still. Its barrier is that top above the whole molecule's bound state, as it's given. No barrier was searched between that state and the gas or a path's start, so the desorption barrier is taken as the binding's size. A reaction's values are those of the site where its path was followed, and its product may lie lower at another. A table of the fastest reaction's rates takes each method's own fastest at each temperature. But on a layer each reaction's way in from the gas was followed too, and gives the top where it's the harder step. A layer's loss counts from the intact layer, with any co-reactant apart. It's that of one of the better-held molecules, so a weaker one may go sooner, and the last ones later. A method that has no value for it is given r²SCAN+rVV10's in the fates. Those and the uptakes are a freshly dosed layer's, before any co-reactant. A star marks what is bound to the surface, and ·H a molecule or ligand that has taken up a hydrogen.", "rates": {"about": "Rates are by transition-state theory, from each named method's energies on r²SCAN+rVV10's structures, with a value for each temperature. The spread is the range of the methods' logarithms. rev-vdW-DF2 and optB88-vdW are close kin, so their agreement shows little. Gases are ideal, with their translation, rigid rotation, symmetry number and spin. Calculated vibrations are r²SCAN+rVV10's harmonic ones, of the whole molecule and of the surface's light atoms that it engages. A small imaginary one counts as real, and any under 50 cm⁻¹ is raised to that. Vibrations from the clean face are r²SCAN+rVV10's harmonic ones for the same sort of state without the inhibitor, so they leave out any entropy that crowding takes. Estimated vibrations come from a rule of ours, which turns a gas's rigid motions into soft vibrations and is fitted to calculated ones, so their prefactors are only typical ones. On 919 calculated states, most of them outside that fit, it misses the free energy's thermal part by 12% on average (about 13-fold in a rate at 280 °C), and by far more with bulky ligands, so it's shifted to match a like calculated state where there is one. For a bulky precursor that is bonded or reacting on an insulator's layer, that shift instead comes from fits of ours to how tightly its structure is held, made on about 4,000 calculated states. With each face left out in turn, they miss those states' thermal part by 5% on average (about threefold in a rate at 250 °C). They're less sure in the most crowded states, and at a top that is no saddle. On a conductor's layer the same fits are used, and are less sure, since they were made on insulators. They're corrected there by half of their mean miss on the clean face, for that precursor or else for others. Every site is taken to cover 0.2 nm², to match the calculated one, to ignore its neighbours and to trap each molecule that strikes it while it's empty. Desorption follows from that by detailed balance. “At once” marks a constant over kT/h, about 10¹³ s⁻¹, where this theory fails and no spread is given. A reaction's rate is how fast an unreacted site is converted for good, if that were its only reaction. A product can fall back until its by-product leaves, or until a further step uses it up, which is assumed to take a second. Only the time that a site spends unreacted is counted, so a rate can exceed that step's. A layer's group that leaves as a molecule counts as lost only once it's in the gas. An H atom that splits off an arriving molecule on a metal is assumed not to return. The rate includes the wait for a molecule, so it can't exceed the collisions, and methods that all reach that limit may still differ on the barrier. Tunnelling, other conformers and a weakly bound molecule's free gliding are left out, so the spread isn't the whole error. These are single steps on an ideal face, and not rates of growth.", "celsius": [150, 250, 350], "pressures_Pa": {"precursor": 10, "inhibitor": 100, "co-reactant": 100}}, "surfaces": {"W(110)": {"is": "bare W(110)", "work_function_eV": {"r²SCAN+rVV10": 4.99}}, "Si₃N₄": {"is": "amorphous Si₃N₄ with 4.3 NH₂ and 4.3 NH per nm²", "note": "This is one patch of 1.2 nm² of one glass, whose sites differ from each other and from other patches'. Its top has tetrahedra that share an edge, which may be unusually reactive.", "slab's_band_edges_from_the_vacuum_eV": {"r²SCAN+rVV10": {"highest_filled": -4.53, "lowest_empty": -0.76}, "HSE06-D3(BJ)": {"highest_filled": -5.15, "lowest_empty": -0.75}}}}, "precursor_on_the_clean_surfaces": {"W(110)": {"cell": "1.13 nm², 64 atoms before the gas, 3×3 k-points and 540 eV", "doubts": ["Some of these results are doubtful; see the notes after them."], "whole_molecule": {"held_by": "8 bonds between its C and the face's W, 4 bonds between its Mo and the face's W and 4 bonds between its O and the face's W", "shortest_distances_Å": {"its C to the face's W": 2.01, "its Mo to the face's W": 2.74, "its O to the face's W": 2.05}, "its_most_stretched_bond": "Mo–C, by 27%", "bader_charge_of_the_bound_molecule_e": -3.26, "binding_energy_eV": {"r²SCAN+rVV10": -5.52, "rev-vdW-DF2": -4.76, "optB88-vdW": -4.43, "spread": "1.09 eV (20%)"}, "vibrations": "calculated", "desorption": {"log10_prefactor_per_second_at_250_C": 19.9, "log10_rate_constant_per_second": {"r²SCAN+rVV10": [-46.4, -33.7, -25.1], "rev-vdW-DF2": [-37.3, -26.3, -18.9], "optB88-vdW": [-33.3, -23.1, -16.2], "spread": [13.1, 10.6, 8.9]}}}, "fastest_reaction_by_r²SCAN+rVV10_at_250_C": {"equation": "Mo(CO)₆ → Mo(CO)₅* + CO*", "doubts": ["Some of these results are doubtful; see the notes after them."], "sort": "scission of its Mo–CO bond", "lengths_at_its_top_Å": {"Mo–C, parting": 2.58}, "bader_charge_of_the_gas's_atoms_at_its_end_e": -3.26, "reaction_energy_eV": {"r²SCAN+rVV10": -6.22, "rev-vdW-DF2": -5.41, "optB88-vdW": -5.06, "spread": "1.16 eV (19%)"}, "vibrations": "calculated and estimated", "notes_on_the_results": {"doubts": ["A constrained structure stands in for its transition state, so its rate is rough.", "Its reaction energy is that of a lower form of the product, to which no way was calculated."]}}, "notes_on_the_results": {"doubts": ["The bound molecule has a bond far longer than in the gas (Mo–C, by 27%), so it's only loosely called whole."]}}, "Si₃N₄": {"whole_molecule": {"held_by": "1 hydrogen bond between its O and the face's H", "shortest_distances_Å": {"its O to the face's H": 2.25}, "bader_charge_of_the_bound_molecule_e": -0.04, "binding_energy_eV": {"r²SCAN+rVV10": -0.55, "rev-vdW-DF2": -0.41, "optB88-vdW": -0.62, "HSE06-D3(BJ)": -0.67, "ωB97M-V": -0.6, "spread": "0.26 eV (47%)"}, "vibrations": "calculated", "desorption": {"log10_prefactor_per_second_at_250_C": 16.8, "log10_rate_constant_per_second": {"r²SCAN+rVV10": [11.6, 12.6, "at once"], "rev-vdW-DF2": ["at once", "at once", "at once"], "optB88-vdW": [10.7, 11.9, 12.7], "HSE06-D3(BJ)": [10.1, 11.4, 12.3], "ωB97M-V": [10.9, 12.1, 12.8]}}}, "fastest_reaction_by_r²SCAN+rVV10_at_250_C": {"equation": "Mo(CO)₆ → Mo(CO)₅* + CO", "sort": "loss of its CO to the gas", "lengths_at_its_top_Å": {"Mo–C, parting": 2.66, "Mo–N, forming": 2.89}, "reaction_energy_with_the_by_product_in_the_gas_eV": {"r²SCAN+rVV10": -0.04, "rev-vdW-DF2": 0.04, "optB88-vdW": -0.15, "HSE06-D3(BJ)": -0.2, "ωB97M-V": -0.19, "spread": "0.24 eV"}, "desorption_barrier_of_the_by_product_eV": {"r²SCAN+rVV10": 0.32, "rev-vdW-DF2": 0.29, "optB88-vdW": 0.37, "HSE06-D3(BJ)": 0.35, "ωB97M-V": 0.32, "spread": "0.08 eV (25%)"}, "vibrations": "calculated", "log10_prefactor_per_second_at_250_C": 12.6}, "other_reactions": [{"equation": "Mo(CO)₆ → MoC₆O₆(NH₂)*, with what it took from the face in brackets", "doubts": ["Some of these results are doubtful; see the notes after them."], "r²SCAN+rVV10": {"reaction_energy_eV": -0.6}, "notes_on_the_results": {"doubts": ["Its reaction energy is that of a lower form of the product, to which no way was calculated."]}}]}}, "inhibitor_on_the_clean_surfaces": {"W(110)": {"cell": "1.13 nm², 64 atoms before the gas, 3×3 k-points and 540 eV", "doubts": ["Some of these results are doubtful; see the notes after them."], "whole_molecule": {"held_by": "2 bonds between its Si and the face's W and 4 bonds between its O and the face's W", "shortest_distances_Å": {"its Si to the face's W": 2.6, "its O to the face's W": 2.17}, "its_most_stretched_bond": "Si–O, by 23%", "bader_charge_of_the_bound_molecule_e": -0.86, "binding_energy_eV": {"r²SCAN+rVV10": -2.2, "rev-vdW-DF2": -1.84, "optB88-vdW": -1.8, "spread": "0.40 eV (18%)"}, "vibrations": "calculated", "desorption": {"log10_prefactor_per_second_at_250_C": 20.8, "log10_rate_constant_per_second": {"r²SCAN+rVV10": [-4.9, 0.0, 3.4], "rev-vdW-DF2": [-0.6, 3.6, 6.3], "optB88-vdW": [-0.1, 3.9, 6.6], "spread": [4.8, 3.9, 3.2]}}}, "fastest_reaction_by_r²SCAN+rVV10_at_250_C": {"equation": "Si(nBu)(OH)₃ → C₄H₁₁O₃Si* + H*, by O–H scission", "doubts": ["Some of these results are doubtful; see the notes after them."], "sort": "scission of its O–H bond", "lengths_at_its_top_Å": {"O–H, parting": 1.2}, "bader_charge_of_the_gas's_atoms_at_its_end_e": -1.19, "reaction_energy_eV": {"r²SCAN+rVV10": -3.48, "rev-vdW-DF2": -3.02, "optB88-vdW": -3.1, "spread": "0.46 eV (13%)"}, "vibrations": "calculated and estimated", "log10_prefactor_per_second_at_250_C": 13.4, "notes_on_the_results": {"doubts": ["Its reaction energy is that of a lower form of the product, to which no way was calculated."]}}, "other_reactions": [{"equation": "Si(nBu)(OH)₃ → Si(nBu)(OH)₂* + OH*", "doubts": ["Some of these results are doubtful; see the notes after them."], "r²SCAN+rVV10": {"reaction_energy_eV": -2.78}, "notes_on_the_results": {"doubts": ["Its reaction energy is that of a lower form of the product, to which no way was calculated."]}}, {"equation": "Si(nBu)(OH)₃ → C₄H₁₁O₃Si* + H*, by C–H scission", "doubts": ["Some of these results are doubtful; see the notes after them."], "r²SCAN+rVV10": {"reaction_energy_eV": -2.39}, "notes_on_the_results": {"doubts": ["On its path the molecule comes near its periodic image, so the values include that contact.", "Its reaction energy is that of a lower form of the product, to which no way was calculated."]}}], "notes_on_the_results": {"doubts": ["The bound molecule has a bond far longer than in the gas (Si–O, by 23%), so it's only loosely called whole."]}}, "Si₃N₄": {"whole_molecule": {"held_by": "2 hydrogen bonds between its H and the face's N and 1 hydrogen bond between its O and the face's H", "shortest_distances_Å": {"its H to the face's N": 1.81, "its O to the face's H": 2.09}, "its_most_stretched_bond": "O–H, by 4%", "bader_charge_of_the_bound_molecule_e": -0.1, "binding_energy_eV": {"r²SCAN+rVV10": -1.44, "rev-vdW-DF2": -1.32, "optB88-vdW": -1.54, "HSE06-D3(BJ)": -1.54, "ωB97M-V": -1.42, "spread": "0.22 eV (15%)"}, "vibrations": "calculated", "desorption": {"log10_prefactor_per_second_at_250_C": 20.2, "log10_rate_constant_per_second": {"r²SCAN+rVV10": [4.1, 7.2, 9.3], "rev-vdW-DF2": [5.7, 8.4, 10.3], "optB88-vdW": [3.0, 6.3, 8.5], "HSE06-D3(BJ)": [3.0, 6.3, 8.5], "ωB97M-V": [4.5, 7.5, 9.5], "spread": [2.7, 2.1, 1.8]}}}, "fastest_reaction_by_r²SCAN+rVV10_at_250_C": {"equation": "Si(nBu)(OH)₃ → C₄H₁₁O₃Si* + H*, by O–H scission, opening one of the face's Si–N bonds", "doubts": ["Some of these results are doubtful; see the notes after them."], "sort": "scission of its O–H bond", "lengths_at_its_top_Å": {"O–H, parting": 2.13, "N–Si, parting": 1.9, "H–N, forming": 1.02, "O–Si, forming": 2.43}, "bader_charge_of_the_gas's_atoms_at_its_end_e": -0.56, "reaction_energy_eV": {"r²SCAN+rVV10": -2.11, "rev-vdW-DF2": -1.93, "optB88-vdW": -2.19, "HSE06-D3(BJ)": -2.11, "ωB97M-V": -2.06, "spread": "0.26 eV (12%)"}, "vibrations": "calculated", "log10_prefactor_per_second_at_250_C": 12.3, "notes_on_the_results": {"doubts": ["On its path the molecule comes near its periodic image, so the values include that contact.", "Its reaction energy is that of a lower form of the product, to which no way was calculated."]}}, "other_reactions": [{"equation": "NH₂* + Si(nBu)(OH)₃ → C₄H₁₁O₃Si* + NH₃"}, {"equation": "N–H* + Si(nBu)(OH)₃ → N–Si(nBu)(OH)₂* + H₂O"}]}}, "inhibitor_layers": {"W(110)": {"form": "a layer of SiC₄H₁₁O₃ from Si(nBu)(OH)₃, held by O–W bonds (Si(nBu)(OH)₃ → SiC₄H₁₁O₃* + ½ H₂)", "doubts": ["Some of these results are doubtful; see the notes after them."], "molecules_in_the_cell": 8, "molecules_per_nm2": 5.4, "height_Å": 8.9, "bonds_to_the_face": {"O–W": {"for_each_molecule": 2.6, "mean_Å": 2.23}}, "share_of_the_face_hidden_from_above": 1.0, "widest_opening_from_above_Å": 0.0, "widest_opening_with_one_missing_Å": 0.2, "energy_of_adding_the_first_eV": {"r²SCAN+rVV10": -2.56, "rev-vdW-DF2": -2.29, "optB88-vdW": -2.44, "spread": "0.27 eV (11%)"}, "loss_by_heat": {"equation": "2 SiC₄H₁₁O₃* → SiC₄H₁₀O₃* + C₄H₁₀ + SiH₂O₃*", "doubts": ["Some of these results are doubtful; see the notes after them."], "reaction_energy_eV": {"r²SCAN+rVV10": -0.2, "rev-vdW-DF2": -0.32, "optB88-vdW": -0.28, "spread": "0.12 eV (60%)"}, "vibrations": "calculated and estimated", "log10_rate_of_crossing_its_top_per_molecule_per_second": {"r²SCAN+rVV10": [-12.7, -7.6, -4.1], "rev-vdW-DF2": [-11.4, -6.6, -3.3], "optB88-vdW": [-13.1, -8.0, -4.4], "spread": [1.7, 1.4, 1.1]}, "notes_on_the_results": {"doubts": ["Bonds other than its own changed too, and the energies include that.", "In 2 SiC₄H₁₁O₃* → SiC₄H₁₀O₃* + C₄H₁₀ + SiH₂O₃* nothing was followed to the gas. Its products lie where the path ended, which may be far above their lowest places. So the molecule may decompose nearly as fast as it crosses that top."]}}, "loss_by_H₂": {"equation": "C₄H₁₁O₃Si* + H₂ → Si(nBu)(OH)₃ + H*", "doubts": ["Some of these results are doubtful; see the notes after them."], "note": "In r²SCAN+rVV10 its top is crossed far faster than this, and the rate is set by the escape of what leaves.", "reaction_energy_with_the_by_product_adsorbed_eV": {"r²SCAN+rVV10": 1.05, "rev-vdW-DF2": 1.12, "optB88-vdW": 1.15, "spread": "0.10 eV (10%)"}, "reaction_energy_with_the_by_product_in_the_gas_eV": {"r²SCAN+rVV10": 2.57, "rev-vdW-DF2": 2.17, "optB88-vdW": 2.51, "spread": "0.40 eV (16%)"}, "the_same_with_the_product_settled_to_a_lower_form_which_the_rates_do_not_use_eV": {"r²SCAN+rVV10": 2.13, "rev-vdW-DF2": 1.72, "optB88-vdW": 2.06, "spread": "0.41 eV (19%)"}, "vibrations": "calculated", "notes_on_the_results": {"doubts": ["One of its bonds parts where no saddle was located, so its saddle is that of another stage.", "This is of H₂'s binding. No bound state of the whole molecule was found.", "The layer is crowded, in that its weakest molecule gains 0.4 eV less than a lone one in r²SCAN+rVV10. Any one molecule's loss can relieve that, so a fast loss may only thin the layer."]}}, "notes_on_the_results": {"doubts": ["The program warned of the cell with 8 molecules (density in vacuum).", "The program warned of the cell with 9 molecules (density in vacuum)."]}}, "Si₃N₄": {"form": "a layer of SiC₄H₁₁O₃ from Si(nBu)(OH)₃, held by O–Si bonds, in place of some of the face's NH₂ (Si(nBu)(OH)₃ + NH₂* → SiC₄H₁₁O₃* + NH₃)", "molecules_in_the_cell": 4, "molecules_per_nm2": 3.4, "height_Å": 6.3, "bonds_to_the_face": {"O–Si": {"for_each_molecule": 1.0, "mean_Å": 1.63}}, "hydrogen_bonds": {"the face's N–H to its O": {"for_each_molecule": 0.8, "mean_Å": 2.15}, "its O–H to the face's N": {"for_each_molecule": 0.8, "mean_Å": 1.95}}, "share_of_the_face_hidden_from_above": 0.95, "widest_opening_from_above_Å": 1.1, "widest_opening_with_one_missing_Å": 4.2, "face's_protons_left_in_the_cell": {"N–H": 7}, "energy_of_adding_the_first_eV": {"r²SCAN+rVV10": -1.64, "rev-vdW-DF2": -1.54, "optB88-vdW": -1.74, "HSE06-D3(BJ)": -1.75, "ωB97M-V": -1.65, "spread": "0.21 eV (13%)"}, "loss_by_heat": {"equation": "C₄H₁₁O₃Si* + H* → C₄H₁₀ + H₂O₃Si*", "reaction_energy_with_the_by_product_in_the_gas_eV": {"r²SCAN+rVV10": 0.07, "rev-vdW-DF2": 0.13, "optB88-vdW": 0.28, "HSE06-D3(BJ)": 0.12, "ωB97M-V": 0.04, "spread": "0.24 eV"}, "vibrations": "calculated", "log10_rate_per_molecule_per_second": {"r²SCAN+rVV10": [-22.6, -15.9, -11.4], "rev-vdW-DF2": [-22.8, -16.1, -11.5], "optB88-vdW": [-23.7, -16.9, -12.2], "HSE06-D3(BJ)": [-23.9, -17.0, -12.3], "ωB97M-V": [-24.6, -17.5, -12.7], "spread": [2.0, 1.6, 1.3]}}, "loss_by_H₂": {"equation": "C₄H₁₁O₃Si* + H₂ → Si(nBu)(OH)₃ + H*", "reaction_energy_with_the_by_product_in_the_gas_eV": {"r²SCAN+rVV10": 2.5, "rev-vdW-DF2": 2.35, "optB88-vdW": 2.67, "HSE06-D3(BJ)": 2.47, "ωB97M-V": 2.47, "spread": "0.32 eV (13%)"}, "vibrations": "calculated"}}}, "precursor_on_a_full_layer": {"W(110)": {"cell": "1.48 nm², with 236 atoms in the slab and its layer, 2×2 k-points and a cutoff of 540 eV", "whole_molecule": {"held_by": "no bond or hydrogen bond, going by distances", "shortest_distances_Å": {"its C to an inhibitor's H": 2.73}, "height_of_its_Mo_above_the_undisturbed_layer's_highest_heavy_atom_Å": 2.5, "bader_charge_of_the_bound_molecule_e": -0.1, "binding_energy_eV": {"r²SCAN+rVV10": -0.42, "rev-vdW-DF2": -0.35, "optB88-vdW": -0.57, "spread": "0.22 eV (52%)"}, "vibrations": "estimated", "desorption": {"log10_rate_constant_per_second": {"r²SCAN+rVV10": [12.8, "at once", "at once"], "rev-vdW-DF2": ["at once", "at once", "at once"], "optB88-vdW": [11.0, 12.1, 12.7]}}}}, "Si₃N₄": {"doubts": ["Some of these results are doubtful; see the notes after them."], "whole_molecule": {"held_by": "hydrogen bonding of its O to an inhibitor's H", "shortest_distances_Å": {"its O to an inhibitor's H": 2.05}, "height_of_its_Mo_above_the_undisturbed_layer's_highest_heavy_atom_Å": 1.8, "bader_charge_of_the_bound_molecule_e": -0.02, "binding_energy_eV": {"r²SCAN+rVV10": -0.49, "rev-vdW-DF2": -0.42, "optB88-vdW": -0.69, "HSE06-D3(BJ)": -0.53, "ωB97M-V": -0.56, "spread": "0.27 eV (55%)"}, "vibrations": "estimated", "desorption": {"log10_prefactor_per_second_at_250_C": 16.4, "log10_rate_constant_per_second": {"r²SCAN+rVV10": [12.0, 12.8, "at once"], "rev-vdW-DF2": [12.7, "at once", "at once"], "optB88-vdW": [9.5, 10.8, 11.7], "HSE06-D3(BJ)": [11.4, 12.4, 13.0], "ωB97M-V": [11.1, 12.1, 12.8], "spread": [3.2, null, null]}}}, "notes_on_the_results": {"doubts": ["D3's coefficients for Mo switch near these structures, by a step of about 0.13 eV for each such atom, so HSE06-D3(BJ)'s values are less sure."]}}}, "precursor_on_a_layer_with_one_molecule_missing": {"W(110)": {"cell": "1.48 nm², with 217 atoms in the slab and its layer, 2×2 k-points and a cutoff of 540 eV", "whole_molecule": {"held_by": "no bond or hydrogen bond, going by distances", "shortest_distances_Å": {"its O to an inhibitor's H": 2.3}, "height_of_its_Mo_above_the_undisturbed_layer's_highest_heavy_atom_Å": 1.8, "bader_charge_of_the_bound_molecule_e": -0.14, "binding_energy_eV": {"r²SCAN+rVV10": -0.6, "rev-vdW-DF2": -0.48, "optB88-vdW": -0.77, "spread": "0.29 eV (48%)"}, "vibrations": "estimated", "desorption": {"log10_prefactor_per_second_at_250_C": 16.4, "log10_rate_constant_per_second": {"r²SCAN+rVV10": [10.7, 11.8, 12.5], "rev-vdW-DF2": [12.1, 12.9, "at once"], "optB88-vdW": [8.6, 10.1, 11.1], "spread": [3.5, 2.8, null]}}}, "fastest_reaction_by_r²SCAN+rVV10_at_250_C": {"doubts": ["Some of these results are doubtful; see the notes after them."], "sort": "scission of its Mo–CO bond", "lengths_at_its_top_Å": {"Mo–C, parting": 2.45}, "vibrations": "estimated", "log10_prefactor_per_second_at_250_C": 6.6, "notes_on_the_results": {"doubts": ["A constrained structure stands in for its transition state, so its rate is rough. By r²SCAN+rVV10 at 250 °C its product mostly falls back, so its rate rests on the assumed further step, and would be higher if that is quicker, as when its parts move apart on the metal or one of them desorbs.", "Its top is a structure with its reacting bonds held near the proposed lengths, since DFT's own scan from there met no smooth crest (a tenth of such scans rose by over 0.2 eV and then fell).", "The search met a form of the layer that lies 0.65 eV below the one that it was given, and its energies count from that.", "The search moved inhibitors by up to 1.6 Å across the face, and the energies include that. No barrier to those moves was calculated, so the layer may block more than this shows.", "Other bonds changed too, or an inhibitor was pushed up, and the energies include that."]}}, "notes_on_the_results": {"doubts": ["The search met a form of the layer that lies 0.65 eV below the one that it was given, and its energies count from that."]}}, "Si₃N₄": {"whole_molecule": {"held_by": "no bond or hydrogen bond, going by distances", "shortest_distances_Å": {"its O to an inhibitor's H": 2.31}, "height_of_its_Mo_above_the_undisturbed_layer's_highest_heavy_atom_Å": -1.7, "bader_charge_of_the_bound_molecule_e": -0.05, "binding_energy_eV": {"r²SCAN+rVV10": -0.82, "rev-vdW-DF2": -0.74, "optB88-vdW": -1.11, "HSE06-D3(BJ)": -0.87, "ωB97M-V": -0.88, "spread": "0.37 eV (45%)"}, "vibrations": "estimated", "desorption": {"log10_prefactor_per_second_at_250_C": 16.4, "log10_rate_constant_per_second": {"r²SCAN+rVV10": [8.0, 9.6, 10.7], "rev-vdW-DF2": [8.9, 10.4, 11.3], "optB88-vdW": [4.5, 6.8, 8.4], "HSE06-D3(BJ)": [7.4, 9.2, 10.3], "ωB97M-V": [7.2, 9.0, 10.2], "spread": [4.4, 3.6, 2.9]}}}, "fastest_reaction_by_r²SCAN+rVV10_at_250_C": {"equation": "[C₄H₁₁O₃Si]* + Mo(CO)₆ → [C₄H₁₁O₃Si]Mo(CO)₅* + CO, where the inhibitor's group is in square brackets", "doubts": ["Some of these results are doubtful; see the notes after them."], "sort": "an attack at a lone pair of the inhibitor's O", "lengths_at_its_top_Å": {"Mo–C, parting": 2.71, "Mo–O, forming": 2.73}, "reaction_energy_with_the_by_product_in_the_gas_eV": {"r²SCAN+rVV10": 0.33, "rev-vdW-DF2": 0.43, "optB88-vdW": 0.12, "HSE06-D3(BJ)": 0.31, "ωB97M-V": 0.18, "spread": "0.31 eV (94%)"}, "desorption_barrier_of_the_by_product_eV": {"r²SCAN+rVV10": 0.23, "rev-vdW-DF2": 0.18, "optB88-vdW": 0.29, "HSE06-D3(BJ)": 0.21, "ωB97M-V": 0.23, "spread": "0.11 eV (48%)"}, "vibrations": "calculated and estimated", "log10_prefactor_per_second_at_250_C": 11.6, "notes_on_the_results": {"doubts": ["Its saddle wasn't followed down to the reactants and the products.", "The search met a form of the layer that lies 0.21 eV below the one that it was given, and its energies count from that."]}}, "other_reactions": [{"equation": "Mo(CO)₆ → MoC₆O₆(NH₂)*, with what it took from the face in brackets", "notes_on_the_results": {"doubts": ["At 250 °C its product mostly falls back.", "The search met a form of the layer that lies 0.21 eV below the one that it was given, and its energies count from that."]}}], "notes_on_the_results": {"doubts": ["The search met a form of the layer that lies 0.21 eV below the one that it was given, and its energies count from that."]}}}, "comparison": {"about": "These are calculated steps on ideal slabs, and no forecast of whether or where a film grows, even where the methods agree. A rule that we built on such steps called 22 of 50 published cases of selective deposition rightly (44%), where always saying “no selectivity” gets 25. What follows comes from the same states as the rates above. The precursor's uptake is how often an empty site gains it for at least a second. Where the bound molecule stays that long, every collision is assumed to count, less any that a calculated saddle before that state turns back. Otherwise it's the collisions times the chance of its likeliest reaction that leaves its central atom there. It has a range where a product can fall back or carry that atom off, or where the whole molecule, if it ignored its neighbours, would fill most sites but leaves within a second, as the further step that uses that state up takes a second or no time. Where r²SCAN+rVV10 has a by-product leave within that second, its calculated exit is the further step, and gives no range. By our own criterion the inhibitor stays where a lone molecule takes the layer's form within 100 s at 100 Pa, and then can't return to the gas within a second. A form that loses an H to a metal, or an acidic one to a bare metallic nitride's N or a metal's adsorbed O (whose hop to the metal is assumed), stays instead unless it's over 0.2 eV uphill in free energy, with that H adsorbed or gone as H₂ at 0.1 Pa, and always where we lack the H's energy. The layer is then taken to be complete, unless heat removes one of its molecules, or takes one over the top of a scission on a metal (other than a β hydrogen's), within a second, which may only thin it, and the precursor then has no rate. Nor has it where a form that wouldn't last crosses such a top, or loses one of two fragments other than H, sooner than it returns to the gas. Otherwise, where no form stays the surface is taken to be clean, though a few molecules may still break there, and where only another form does, whose layer wasn't calculated, the precursor has no rate. A layer is full by our own cut-off on what a further molecule gains, and a missing molecule's site is as it was before the inhibitor came. Further bonds, cross-links and reactions of a molecule's leftover ligands are left out, and only a few sorts of loss were searched. A form that has given off a by-product is assumed not to return, though on a hydroxylated oxide it might, by taking a neighbouring OH's proton.", "the_inhibitor's_fate": {"W(110)": {"r²SCAN+rVV10": ["stays", "stays", "stays"], "rev-vdW-DF2": ["stays", "stays", "stays"], "optB88-vdW": ["stays", "stays", "stays"]}, "Si₃N₄": {"r²SCAN+rVV10": ["stays", "stays", "stays"], "rev-vdW-DF2": ["stays", "stays", "stays"], "optB88-vdW": ["stays", "stays", "stays"], "HSE06-D3(BJ)": ["stays", "stays", "stays"], "ωB97M-V": ["stays", "stays", "stays"]}}, "log10_of_the_precursor's_uptake_on_W(110)_over_that_on_Si₃N₄": {"without the inhibitor": {"r²SCAN+rVV10": [11.8, 10.3, 9.3], "rev-vdW-DF2": [13.2, 11.5, 10.3], "optB88-vdW": [10.4, 9.2, 8.4], "spread": [2.8, 2.3, 1.9]}}, "at_250_C": {"the inhibitor": "By r²SCAN+rVV10, on W(110) the inhibitor stays, and on Si₃N₄ it stays. On W(110) each of its molecules keeps a reactive group on its Si, whose further reactions are left out. On Si₃N₄ one more molecule would still lower the free energy, by about 0.7 eV, so a real layer may be denser, and may block better. On Si₃N₄ each of its molecules keeps a reactive group on its Si, whose further reactions are left out.", "without the inhibitor": "By r²SCAN+rVV10, on W(110) the precursor binds by 5.5 eV and stays, and is assumed to be taken up at every collision, which is an upper limit, as any barrier on its way in is left out. On W(110) its bound state already has a bond far longer than in the gas, and so is partly reacted. On Si₃N₄ the precursor is taken up by reacting (Mo(CO)₆ → Mo(CO)₅* + CO), at about 10^-6 s⁻¹. Its calculated uptake is at least tenfold faster on W(110) by all 3 methods."}}, "run_times": {"about": "Measured hours of all the calculations that this pair draws on, most of which other records share. A card is a GPU.", "programs": ["dft", "dft", "PET-MAD-S 1.6.0", "simple-dftd3 1.7"], "r²SCAN+rVV10": {"core_hours": 2577.6}, "rev-vdW-DF2": {"core_hours": 262.38}, "optB88-vdW": {"core_hours": 276.48}, "HSE06-D3(BJ)": {"core_hours": 53.63, "card_hours": 0.07}, "ωB97M-V": {"core_hours": 269.56, "card_hours": 0.09}, "searches, and other runs": {"core_hours": 1107.2, "card_hours": 0.33}}}